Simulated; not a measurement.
{"step": "CH2C* → CH2* + C*", "face": "Ru(0001)", "about": "Part of a network of reactions for the thermal atomic layer deposition of Ru on itself. The slab was cut from the crystal at rev-vdW-DF2's lattice (a = 2.711, c = 4.276 Å), and is 6.4 Å thick, with its lowest 50% of atoms held. In rev-vdW-DF2's tests of this slab with Cl, CO and an adatom, a finer k-mesh than the energies' moved an energy of adsorption by up to 0.01 eV (0.5%), a wider cell (where the site was the same) by 0.01 eV (0.6%), and more held layers by 0.07 eV (3.3%), where the percentages are of those energies' mean size.", "method": "Plane-wave PAW DFT in our DFT code. rev-vdW-DF2 made the structures and vibrations, from starts that learned potentials proposed, and r²SCAN+rVV10, optB88-vdW and RPBE are single points on those structures. optB88-vdW is close kin to rev-vdW-DF2, so their agreement shows little, and RPBE has no dispersion, so it binds large fragments too weakly. A star marks what is adsorbed. Each fragment is alone in its cell on a clean face, where a film that grows is crowded and rough. Energies are electronic, with no zero-point energy unless they say so. The slab is Ru64, with its lowest 32 atoms held, in a cell of 1.02 nm² by 22.5 Å, with a dipole correction. Its k-mesh is 2×2 shifted for structures and 3×3 shifted for energies, which are extrapolated from a Gaussian smearing of 0.2 eV. Each energy had a search for lower electronic states. rev-vdW-DF2's also tested for a magnet, and the other methods have spin only where it found one. Wavenumbers are with the slab held still, so by the reduced mass the stretch of a bond to one of its atoms is too low, by up to about half where that atom is much the lighter. Reactants and products are each at their lowest found, and apart, from runs that aren't among those timed here. Atoms count as bonded within 1.22 times the sum of their covalent radii plus 0.1 Å, and hollows of different stacking aren't told apart.", "search": "The learned potential PET-MAD began 18 scans and 40 guesses with the bonds half made, and refined the lowest, which it also tried at 24 other places. Another learned potential climbed from 32 copies of the lowest tops. DFT tried 3 of the lowest paths, and a lower one may exist. Moves between sites and conformers are taken to be faster than the step. One calculator jumped between all these structures, which is the likely cause of any warning on its trajectory's energy.", "known_errors": ["Against 15 barriers of small molecules on Ru, Rh, Ir and NiAl, derived from measurements (three are those of functionals that match molecular beams, one of them RPBE), the mean absolute error was 0.41 eV (46% of the mean size) in rev-vdW-DF2, 0.50 (55%) in r²SCAN+rVV10, 0.35 (39%) in optB88-vdW and 0.16 (18%) in RPBE. On average rev-vdW-DF2 put the 7 from the gas 0.56 eV (77%) too low, the 5 splittings on the surface 0.29 eV (31%) too low and the 3 recombinations 0.28 eV (22%) too high. In rev-vdW-DF2, 29 differences between them of over 0.2 eV (0.87 on average) were 58% off, and 86% had the right sign. So rev-vdW-DF2 missed our pass mark (0.2 eV and 25%, with differences under 50% off and 85% right in sign). RPBE met it. Trends between faces are barely tested. No measured case had a halogen, a precursor or a large ligand, or was on Mo or a silicide.", "A random 162 steps were searched again on PET-MAD alone, about three times as hard and from another seed. In rev-vdW-DF2 its top was over 0.1 eV lower (about 14% of a typical barrier) in 24, and that much higher in 11. Only 10 of the lower ones were converged saddles that lead to the products, and those were at most 0.5 eV lower.", "As a test of the program alone, VASP made r²SCAN+rVV10 single points on the same structures for 1099 steps of smaller fragments without spin. Its barriers differed from our DFT code's by a mean 0.004 eV (0.6% of their mean size), and by at most 0.03."], "outcome": "The top is a saddle that was converged on DFT's forces, with a negative curvature along its mode. DFT relaxations from its two sides gave the structures before and after it. Those could stop at 0.05 eV/Å, so either may be a shelf and no true minimum.", "top_above_the_reactants_eV": {"rev-vdW-DF2": 1.47, "r²SCAN+rVV10": 1.49, "optB88-vdW": 1.51, "RPBE": 1.56, "range": "0.09 eV, 6% of their mean size (0.04 eV without RPBE)"}, "reaction_energy_eV": {"rev-vdW-DF2": 0.19, "r²SCAN+rVV10": 0.07, "optB88-vdW": 0.28, "RPBE": 0.34, "range": "0.27 eV, 123% of their mean size (0.21 eV without RPBE)", "signs": "agree"}, "rates": {"about": "By transition-state theory, at kT/h over the highest in free energy of the top and the two sides, with no tunnelling, diffusion or count of equivalent paths. Where two fragments meet, a constant is per site, and is to be multiplied by both coverages. The adsorbate's atoms vibrate harmonically on a rigid slab, with imaginary modes and those under 50 cm⁻¹ raised to that, which understates the entropy of what is loosely bound.", "°C": [200, 300, 400], "forward": {"rev-vdW-DF2_zero_point_change_to_the_top_eV": -0.1, "rev-vdW-DF2_prefactor_over_the_top_at_300_°C_per_s": "8.7e+12", "log10_rate_constant_per_s": {"rev-vdW-DF2": [-1.6, 1.0, 2.8], "r²SCAN+rVV10": [-1.9, 0.8, 2.6], "optB88-vdW": [-2.2, 0.5, 2.4], "RPBE": [-2.7, 0.1, 2.1], "range": [1.1, 0.9, 0.7], "range_without_RPBE": [0.6, 0.5, 0.4]}}, "backward": {"rev-vdW-DF2_zero_point_change_to_the_top_eV": 0.02, "rev-vdW-DF2_prefactor_over_the_top_at_300_°C_per_s": "1.2e+13", "log10_rate_constant_per_s": {"rev-vdW-DF2": [-0.8, 1.7, 3.4], "r²SCAN+rVV10": [-2.4, 0.4, 2.3], "optB88-vdW": [-0.3, 2.1, 3.7], "RPBE": [-0.3, 2.1, 3.8], "range": [2.1, 1.7, 1.5], "range_without_RPBE": [2.1, 1.7, 1.4]}}}, "in_rev-vdW-DF2": {"apart": {"CH2C*": "C to 3 Ru; C to 1 Ru", "CH2*": "C to 3 Ru; H to 1 Ru", "C*": "C to 3 Ru"}, "along_the_path": {"before": {"eV_against_the_top_on_the_structures_mesh": -1.47, "parting_C1–C2_Å": 1.41, "bonded": "C to 3 Ru; C to 1 Ru"}, "top": {"eV_against_the_top_on_the_structures_mesh": 0.0, "parting_C1–C2_Å": 2.03, "bonded": "C to 3 Ru; C to 2 Ru"}, "after": {"eV_against_the_top_on_the_structures_mesh": -1.06, "parting_C1–C2_Å": 2.91, "bonded": "C to 3 Ru (×2); H to 1 Ru"}}, "at_the_top": {"bonds_to_the_slab_Å": {"C1–Ru(s)": [1.94, 1.95, 1.96], "C2–Ru(s)": [2.1, 2.25]}, "own_bonds_Å": {"C2–H3": 1.1, "C2–H4": 1.11}, "bader_charge_e": -0.79, "bader_charges_e": {"C1": -0.58, "C2": -0.34, "H3": 0.08, "H4": 0.06}, "work_function_eV": {"clean": 5.3, "with_it": 5.09}, "d_band_centre_of_the_bonded_atoms_when_clean_eV": -1.46, "largest_move_of_a_slab_atom_Å": 0.14, "wavenumbers_cm-1": "341i 180 367 432 493 496 534 623 845 1306 2902 2992", "structure_Å": "C1 0.00 0.00 1.08; C2 -1.40 1.30 1.76; H3 -1.73 0.51 2.44; H4 -0.97 2.12 2.37; Ru(s) -1.41 -0.86 0.03; Ru(s) 0.04 1.65 0.07; Ru(s) 1.47 -0.82 0.09; Ru(s) -2.64 1.59 0.09"}}, "run_times": ["a search for a fragment's poses with the learned potential PET-MAD (68 atoms): 95 s on 16 vCPUs (AMD EPYC).", "a search for a step's saddles with the learned potential PET-MAD (68 atoms): 836 s on 16 vCPUs (AMD EPYC).", "rev-vdW-DF2 search for a saddle and its ends in our DFT code, with the learned potential PET-MAD choosing the steps, 2 runs (68 atoms): 454 to 750 s each on 16 vCPUs (AMD EPYC).", "rev-vdW-DF2 relaxation of a slab in our DFT code (64 atoms): 29 s on 16 vCPUs (AMD EPYC).", "rev-vdW-DF2 single point on a slab in our DFT code, with a search for lower electronic states, 3 runs (64 to 68 atoms): 16 to 310 s each on 16 vCPUs (AMD EPYC).", "r²SCAN+rVV10 single point on a slab in our DFT code, with a search for lower electronic states, 2 runs (64 to 68 atoms): 127 to 130 s each on 16 vCPUs (AMD EPYC).", "optB88-vdW single point on a slab in our DFT code, with a search for lower electronic states, 2 runs (64 to 68 atoms): 32 to 37 s each on 16 vCPUs (AMD EPYC).", "RPBE single point on a slab in our DFT code, with a search for lower electronic states, 2 runs (64 to 68 atoms): 24 to 33 s each on 16 vCPUs (AMD EPYC).", "searches for saddles and their ends with a learned potential, and not DFT (68 atoms): 12 s on one shared H100.", "rev-vdW-DF2 force constants of an adsorbate by finite differences in our DFT code (68 atoms): 275 s on 16 vCPUs (AMD EPYC)."]}